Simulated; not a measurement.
{"series": "Loss of AsH3 from Zn(AsH3)Z2 as a neutral molecule, in the gas", "what_changes": "the ligand Z, which stays", "about": "These values are gathered from the members' own records, and the series may have further members that aren't given here. A pair of members is compared in the methods that have both. The methods disagree on it if two put it in opposite orders, each by more than any stated margin, and it's otherwise too close to tell if one is within that margin. Signs are counted likewise. A percentage is null where the mean size is within the margin. Agreement between methods doesn't show that they're right.", "quantities": [{"quantity": "the reaction's enthalpy at 298 K, in kJ/mol", "methods_and_checks": ["Single points, in Gaussian bases, on PBE0-D3(BJ) structures, with shared vibrational and spin–orbit terms. CCSD(T) is in a triple-zeta basis, with MP2's correction to quadruple zeta. A member may never have been made. The check that follows covers only the members that are marked as within it. On 25 measured binding enthalpies of neutral ligands (mostly CO on transition metals, and amines and ethers on group 13), ωB97M-V is off by a mean of 13 kJ/mol (12%), and misses the marks that were set beforehand."], "members": [{"member": "ZnEt2(AsH3) (Z = Et)", "note": "In the lowest form found, AsH3 is only loosely held, over 1.3 times the sum of the covalent radii from the centre.", "ωB97M-V": 10.2, "PBE0-D3(BJ)": 12.2, "r²SCAN-D4": 10.4, "ωB97M(2)": 9.8, "CCSD(T)": 10.8}, {"member": "ZnCl2(AsH3) (Z = Cl)", "ωB97M-V": 26.1, "PBE0-D3(BJ)": 32.3, "r²SCAN-D4": 30.8, "ωB97M(2)": 29.5, "CCSD(T)": 28.6}, {"member": "Zn(acac)2(AsH3) (Z = acac, acetylacetonato)", "note": "In the lowest form found, AsH3 is only loosely held, over 1.3 times the sum of the covalent radii from the centre.", "ωB97M-V": 12.4, "PBE0-D3(BJ)": 12.6, "r²SCAN-D4": 10.8, "ωB97M(2)": 11.8, "CCSD(T)": 13.5}], "agreement": {"margin": 4.0, "all methods": {"on_each_member's_sign": {"agree": 3, "disagree": 0}, "on_each_pair's_order": {"agree": 2, "disagree": 0, "too_close_to_tell": 1}}, "PBE0-D3(BJ) against ωB97M-V": {"on_each_member's_sign": {"agree": 3, "disagree": 0}, "on_each_pair's_order": {"agree": 2, "disagree": 0, "too_close_to_tell": 1}, "mean_difference": 2.8, "mean_absolute_difference_as_percent_of_the_mean_size": 17.2, "mean_absolute_difference_in_changes_between_members_as_percent_of_their_mean_size": 37.7}, "r²SCAN-D4 against ωB97M-V": {"on_each_member's_sign": {"agree": 3, "disagree": 0}, "on_each_pair's_order": {"agree": 2, "disagree": 0, "too_close_to_tell": 1}, "mean_difference": 1.1, "mean_absolute_difference_as_percent_of_the_mean_size": 13.3, "mean_absolute_difference_in_changes_between_members_as_percent_of_their_mean_size": 39.6}, "ωB97M(2) against ωB97M-V": {"on_each_member's_sign": {"agree": 3, "disagree": 0}, "on_each_pair's_order": {"agree": 2, "disagree": 0, "too_close_to_tell": 1}, "mean_difference": 0.8, "mean_absolute_difference_as_percent_of_the_mean_size": 9.0, "mean_absolute_difference_in_changes_between_members_as_percent_of_their_mean_size": 25.2}, "CCSD(T) against ωB97M-V": {"on_each_member's_sign": {"agree": 3, "disagree": 0}, "on_each_pair's_order": {"agree": 2, "disagree": 0, "too_close_to_tell": 1}, "mean_difference": 1.4, "mean_absolute_difference_as_percent_of_the_mean_size": 8.6, "mean_absolute_difference_in_changes_between_members_as_percent_of_their_mean_size": 11.9}}}]}